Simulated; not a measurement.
{"formula": "Cu2PdSiS4", "space_group": "I-42m", "property": "electric field gradients and quadrupole couplings", "method": {"name": "r²SCAN", "program": "dft", "known_error": "In our tests on 74 crystals, 83 quadrupole couplings of various elements lay typically 10% from the measured ones, and within 25% four times in five, though small ones can be far off."}, "notes": ["The gradients are for atoms at rest. Vzz is the tensor's principal value of largest size. A coupling is the size of eQVzz/h, for the isotope's tabulated quadrupole moment Q (Stone, IAEA, INDC(NDS)-0833, 2021)."], "caution": "Some of these results are doubtful; see the notes after them.", "structure": {"cell": {"a": 5.411, "c": 9.807}, "sites": [["Cu", "4d", 0, 0.5, 0.25], ["Pd", "2a", 0, 0, 0], ["Si", "2b", 0, 0, 0.5], ["S", "8i", 0.2296, 0.2296, 0.3766]], "relaxed_in": "r²SCAN", "starting_structure": "a calculated one from the Alexandria database"}, "values": {"sites": {"Cu": {"Vzz_1e21_V_per_m2": -0.59, "asymmetry": 0.0, "Vzz_axis": "along c", "isotope": "63Cu", "quadrupole_coupling_size_MHz": 3.12, "highest_NQR_line_MHz": 1.56}, "Pd": {"Vzz_1e21_V_per_m2": null}, "Si": {"Vzz_1e21_V_per_m2": -0.17, "asymmetry": 0.0}, "S": {"Vzz_1e21_V_per_m2": 7.46, "asymmetry": 0.73, "isotope": "33S", "quadrupole_coupling_size_MHz": 12.5, "highest_NQR_line_MHz": 6.79}}}, "ground_state": {"method": "r²SCAN", "program": "dft", "energy_above_hull_meV_per_atom": 88, "magnetic_order": "none"}, "notes_on_the_results": {"notes": ["In 10²¹ V/m², Vzz comes out as −6.18 (asymmetry 0.00) at Pd. That isn't given as a value, since it's what is left of large parts that cancel, on which our codes have disagreed.", "By Löwdin's projections, Cu's d orbitals hold 9.72 electrons, and dxy + dx²−y² − (dxz + dyz)/2 − dz² is −0.02, with z along the axis of Vzz. These counts move charge from anions to cations, so they compare only between sites with like neighbours, and to about 0.03 electron. A positive imbalance makes Vzz more positive, but uneven p orbitals, which aren't counted, often outweigh it.", "At Si and S, a coarser mesh of k-points may change the gradient by up to a quarter, or by 0.04 × 10²¹ V/m² where it is small."]}, "run_times": {"this_property": ["r²SCAN single point with electric field gradients (8 atoms, 15×15×15 k-mesh): 10 s on 16 vCPUs (AMD EPYC).", "r²SCAN single point with electric field gradients (8 atoms, 1,600 k-points): 47 s on 4 vCPUs (Intel Xeon).", "r²SCAN single point (8 atoms, 600 k-points): 25 s on 4 vCPUs (Intel Xeon).", "Together these used 7.5 vCPU-minutes."]}}